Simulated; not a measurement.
{"formula": "KTl2I3", "space_group": "Immm", "property": "Bader charges", "method": {"name": "r²SCAN+rVV10, with Bader's analysis of the density", "program": "our DFT code", "known_error": "In our tests on over 100 crystals, our DFT code's and VASP's mean charges of an element differed by 0.01 e in the median, and by about 0.3 e at most, in perchlorates, where our DFT code's match a calculation with all the electrons."}, "notes": ["A Bader charge is not an oxidation state: in a salt it's usually smaller, and in an alloy it also counts how the atoms share the space.", "Our own script averages the atoms' charges, and gives any maximum of the density on a bond between two like atoms of a non-metal or metalloid to those atoms.", "The values leave out spin–orbit coupling.", "The remaining notes are on the crystal's structure and ground state.", "Without spin–orbit coupling, the gap in r²SCAN+rVV10 of a halide of Tl or Pb is typically about 10% too narrow.", "With spin–orbit coupling a gap in r²SCAN+rVV10 is usually too narrow, so it needn't be nearer the real one than the gap without."], "structure": {"cell": {"a": 4.922, "b": 6.966, "c": 14.838}, "sites": [["K", "2a", 0, 0, 0], ["Tl", "4i", 0, 0, 0.3333], ["I", "2d", 0.5, 0, 0.5], ["I", "4j", 0.5, 0, 0.1659]], "relaxed_in": "r²SCAN+rVV10", "starting_structure": "a calculated one from the Alexandria database"}, "values": {"mean_charges_e": {"K": 0.82, "Tl": 0.59, "I": -0.67}, "mean_basin_volumes_Å3": {"K": 22.7, "Tl": 34.0, "I": 54.5}}, "ground_state": {"method": "r²SCAN+rVV10", "program": "our DFT code", "energy_above_hull_meV_per_atom": 15, "magnetic_order": "none"}, "run_times": {"this_property": ["Our DFT code, r²SCAN+rVV10 single point with Bader charges (6 atoms, 144 k-points): 20 s on 4 vCPUs (Intel Xeon)."]}}